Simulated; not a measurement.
{"formula": "Cs3Lu2Cl9", "space_group": "R-3c", "property": "band gap under pressure", "method": {"name": "r²SCAN+rVV10, from cells of slightly less and more volume with the shape and atoms relaxed, at 0 K", "program": "dft", "known_error": "In our tests of r²SCAN on nine mostly stiff crystals without moments, the gap's dE/d ln V was on average 1.0 eV from the measured one and its dE/dP 7 meV per GPa, though a soft crystal's error per GPa can be many times that."}, "notes": ["The remaining notes are on the crystal's structure and ground state.", "The gap of a halide in r²SCAN+rVV10 is typically 25 to 35% too narrow, by our tests."], "values": {"gap_slope_with_pressure_meV_per_GPa": -95.9, "gap_slope_with_log_volume_eV": 1.75, "least_direct_gap_slope_with_log_volume_eV": 1.75, "hydrostatic_bulk_modulus_GPa": 18.2}, "structure": {"cell": {"a": 12.796, "c": 18.019}, "sites": [["Cs", "18e", 0.3387, 0, 0.25], ["Lu", "12c", 0, 0, 0.1491], ["Cl", "18e", 0.8456, 0, 0.25], ["Cl", "36f", 0.0052, 0.1758, 0.4142]], "relaxed_in": "r²SCAN+rVV10", "starting_structure": "a calculated one from the Open Quantum Materials Database"}, "ground_state": {"method": "r²SCAN+rVV10", "program": "dft", "energy_above_hull_meV_per_atom": 0, "band_gap_eV": 5.58, "magnetic_order": "none"}, "notes_on_the_results": {"notes": ["With 2% less and more volume (steps of 0.02 in ln V), and the shape and atoms relaxed, the pressure changes by +0.39 and −0.34 GPa, which is a bulk modulus of 18.2 GPa. Each 1% of volume changes a by 0.31% and c by 0.38%.", "The r²SCAN+rVV10 gap changes by −36 meV when squeezed and by +34 meV when stretched, so dE/d ln V is 1.75 eV and dE/dP is −95.9 meV per GPa.", "The gap stays direct, so the least direct gap has nearly the same slope."]}, "run_times": {"this_property": ["r²SCAN+rVV10 relaxation in a fixed cell, 5 runs (28 atoms, 50 k-points): from 16 s (1 step) to 33 s (5 steps) on 16 vCPUs (AMD EPYC), summing to 1.8 min.", "r²SCAN+rVV10 single point with band energies, 3 runs (28 atoms, 3×3×3 k-mesh, bands at 22 k-points): 20 s each on 16 vCPUs (AMD EPYC), summing to 60 s.", "Together these used 45 vCPU-minutes."]}}